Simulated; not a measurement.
{"formula": "ScSe5", "space_group": "Cmcm", "property": "vacancy", "of": {"defect": "Se vacancy", "charge": 0}, "method": {"name": "r²SCAN+rVV10 supercell, relaxed in a fixed cell", "program": "dft", "known_error": "In 25 pure metals the vacancy's energy was 0.3 eV from the measured one on average and up to 1.1 eV off; no alloy or metallic compound was checked, and of magnetic compounds only two oxides, whose O vacancies were 0.3 and 0.9 eV too high."}, "notes": ["An element's sites are numbered in the order in which the structure lists them."], "structure": {"cell": {"a": 3.52, "b": 14.296, "c": 12.259}, "sites": [["Sc", "4c", 0, 0.1765, 0.25], ["Se", "4c", 0, 0.82, 0.25], ["Se", "8f", 0, 0.2835, 0.0632], ["Se", "8f", 0, 0.449, 0.6554]], "relaxed_in": "r²SCAN+rVV10", "starting_structure": "a calculated one from the Alexandria database"}, "values": {"formation_energy_with_its_atom_put_in_its_element_eV": null, "element_as": null, "change_of_net_moment_muB": null}, "ground_state": {"method": "r²SCAN+rVV10", "program": "dft", "energy_above_hull_meV_per_atom": 128, "magnetic_order": "none"}, "notes_on_the_results": {"notes": ["Its energy isn't settled. The crystal itself has a lower form, into which the defect lets it relax. With the atom put back, the supercell of 60 atoms relaxes to 7 meV per atom under the crystal, or 0.39 eV in all. There Se has moved furthest, by 0.43 Å, and to within 0.1 Å the space group is P2_1. In a metal, so small a gain may come from the sampling of k-points. In a supercell of 60 atoms that repeats every 11.3 Å, the calculation gave −0.21 eV for the vacancy on Se1, against trigonal Se (space group P3_121). The vacancy is set against the supercell relaxed without it, which lies 0.39 eV under the undistorted crystal. A lone vacancy's energy in this crystal may be very different, so nothing here counts as a value. A learned potential (PET-OMat) gave DFT its first guess."]}, "run_times": {"this_property": ["The learned potential PET-OMat, relaxations of a supercell with a vacancy (59 atoms, 3 defect positions): 1.9 min on 16 vCPUs (AMD EPYC).", "r²SCAN+rVV10 relaxation in a fixed cell, 8 runs (16 k-points): from 55 s (59 atoms, 6 steps) to 5.3 min (59 atoms, 17 steps) on 16 vCPUs (AMD EPYC), summing to 22 min.", "r²SCAN+rVV10 single point, 20 runs: from 35 s (59 atoms, 16 k-points) to 3.8 min (60 atoms, 96 k-points) on 16 vCPUs (AMD EPYC), summing to 33 min.", "r²SCAN+rVV10 single point (12 atoms, 80 k-points): 13 s on 4 vCPUs (AMD EPYC).", "Together these used 15 vCPU-hours.", "Its runs, timed or not, include those on the perfect crystal, but not any shared ones behind its element's energy."]}}